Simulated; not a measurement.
{"formula": "CaMgGe", "space_group": "P-62m", "property": "relaxed structure and formation energy", "method": {"name": "r²SCAN", "program": "dft", "known_error": "On alloys and other crystals with few anions or none in our tests, it missed measured formation enthalpies by 0.05 eV per atom and volumes by 1.5% on average. Its competing phases and elements may have used any of our builds. Put on one zero, their energies agreed within 0.13 meV per atom in nine of ten, but about one magnetic run in fifty ended in another state."}, "notes": ["A learned potential took the relaxation's first steps, and DFT finished it. No distortion of lower symmetry was looked for, except any that an order of spins or orbitals brings, so the crystal may be unstable against one.", "The hull is built from a list of measured and predicted phases of these elements, in the same method. Most of those were relaxed by a learned potential and then loosely by DFT, which in a few left the potential's cell as it was.", "A label such as Ge1 counts that element's sites, in the structure's order.", "The formation energy is relative to fcc Ca, hcp Mg and diamond Ge."], "caution": "Some of these results are doubtful; see the notes after them.", "values": {"formation_energy_eV_per_atom": -0.648, "energy_above_hull_meV_per_atom": 13, "cohesive_energy_eV_per_atom": 3.21, "band_gap_eV": 0.09, "gap_is_direct": true, "least_direct_gap_eV": 0.09, "density_g_per_cm3": 3.3, "volume_Å3_per_atom": 23.01, "magnetic_order": "none", "dimensions_of_bonding": 3, "is_polar": false, "nearest_neighbours_Å": {"Mg–Ge": 2.78, "Ca–Ge": 3.09}, "neighbours": {"Ca": "5 Ge (1 at 3.09 and 4 at 3.13 Å), 6 Mg (2 at 3.27 and 4 at 3.50 Å) and 4 Ca at 3.79 Å", "Mg": "4 Ge (2 at 2.78 and 2 at 2.90 Å), 2 Mg at 3.19 Å and 6 Ca (2 at 3.27 and 4 at 3.50 Å)", "Ge1": "6 Mg at 2.90 Å and 3 Ca at 3.09 Å", "Ge2": "3 Mg at 2.78 Å and 6 Ca at 3.13 Å"}, "lowest_mixture_of_other_formulas": [{"formula": "Ca3Mg4Ge4", "space_group": "Immm", "share_of_atoms": 0.733, "formation_energy_eV_per_atom": -0.577, "structure_is_from": "Alexandria"}, {"formula": "Ca2Ge", "space_group": "Pnma", "share_of_atoms": 0.2, "formation_energy_eV_per_atom": -0.723, "structure_is_from": "the Materials Project"}, {"formula": "Mg", "share_of_atoms": 0.067}], "energy_above_that_mixture_meV_per_atom": -80}, "structure": {"cell": {"a": 7.312, "c": 4.473}, "sites": [["Ca", "3f", 0.4225, 0, 0], ["Mg", "3g", 0.7481, 0, 0.5], ["Ge", "1a", 0, 0, 0], ["Ge", "2d", "1/3", "2/3", 0.5]], "relaxed_in": "r²SCAN", "before_relaxation": {"source": "a calculated one from the Open Quantum Materials Database", "space_group": "P-62m", "cell": {"a": 7.322, "c": 4.488}, "sites": [["Ca", "3f", 0.4242, 0, 0], ["Mg", "3g", 0.7493, 0, 0.5], ["Ge", "1a", 0, 0, 0], ["Ge", "2d", "1/3", "2/3", 0.5]]}}, "notes_on_the_results": {"notes": ["With a gap as narrow as this crystal's, r²SCAN can put the wrong valley lowest, as it does in Ge.", "The crystal lies 13 meV per atom above another structure of this formula, one from the Materials Project in space group Pnma. That structure has a formation energy of −0.661 eV per atom and 23.1 Å³ per atom, and is listed with 12 atoms in its primitive cell. On its own mesh of k-points, that structure's gap is 0.3 eV in r²SCAN (a full calculation, which looks between those k-points, may find it up to 1 eV narrower, or closed). The Materials Project or the COD lists a sample in that space group.", "No moments survive from a start with parallel spins.", "The band gap is direct, at Γ.", "In r²SCAN, a gap as narrow as this crystal's is often half the real one, or less."]}, "run_times": {"relaxation_and_ground_state": ["The learned potential PET-MAD, first guess at the structure, which DFT may not use (9 atoms): 10 s on 4 vCPUs (AMD EPYC).", "r²SCAN single point, 4 runs (9 atoms): from 7 s (200 k-points, light settings) to 14 s (200 k-points, spin-polarised, light settings) on 4 vCPUs (AMD EPYC), summing to 42 s.", "r²SCAN relaxation (9 atoms, 225 k-points, 5 steps): 10 s on 4 vCPUs (AMD EPYC).", "r²SCAN single point with band energies (9 atoms, 324 k-points, bands at 116 k-points): 8 s on 16 vCPUs (AMD EPYC).", "r²SCAN single point with band energies (9 atoms, 324 k-points, bands at 3 k-points): 13 s on 4 vCPUs (AMD EPYC).", "Together these used 7.1 vCPU-minutes."]}}